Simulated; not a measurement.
{"formula": "Mg2VRh5B2", "space_group": "P4/mbm", "property": "electric field gradients and quadrupole couplings", "method": {"name": "r²SCAN", "program": "dft", "known_error": "In our tests on 74 crystals, none a known magnet or with a U, 83 quadrupole couplings lay typically 10% from the measured ones, but small ones can be far off, and in four salts with nearly degenerate d orbitals Fe's Mössbauer splittings were mostly 1.6 to 3 times too large."}, "notes": ["The gradients are for atoms at rest. Vzz is the tensor's principal value of largest size. A coupling is the size of eQVzz/h, for the isotope's tabulated quadrupole moment Q (Stone, IAEA, INDC(NDS)-0833, 2021). A site's number counts its element's sites in the structure's order.", "The gradients are those of the magnetic state, whose order, uneven filling of the orbitals or slight distortion can give a site a gradient or an asymmetry that the structure's symmetry forbids. Where it makes a site's atoms differ, the largest is given. An NQR line leaves out the hyperfine field of that order, which would split it.", "The remaining notes are on the crystal's structure and ground state.", "r²SCAN can give a metal moments that are too large, or that the real one lacks, and can choose the wrong order."], "caution": "Some of these results are doubtful; see the notes after them.", "values": {"sites": {"Mg": {"Vzz_1e21_V_per_m2": -0.3, "asymmetry": 0.28, "isotope": "25Mg", "quadrupole_coupling_size_MHz": 1.46, "highest_NQR_line_MHz": 0.43}, "V": {"Vzz_1e21_V_per_m2": -3.5, "asymmetry": 0.01, "isotope": "51V", "quadrupole_coupling_size_MHz": 4.41, "highest_NQR_line_MHz": 0.944}, "Rh1": {"Vzz_1e21_V_per_m2": -4.6, "asymmetry": 0.76}, "Rh2": {"Vzz_1e21_V_per_m2": -2.05, "asymmetry": 0.82}, "B": {"Vzz_1e21_V_per_m2": 0.15, "asymmetry": 0.86, "Vzz_axis": "at right angles to c", "isotope": "11B", "quadrupole_coupling_size_MHz": 0.151, "highest_NQR_line_MHz": 0.084}}}, "structure": {"cell": {"a": 9.364, "c": 2.897}, "sites": [["Mg", "4g", 0.1765, 0.6765, 0], ["V", "2a", 0, 0, 0], ["Rh", "2c", 0, 0.5, 0.5], ["Rh", "8j", 0.071, 0.2149, 0.5], ["B", "4g", 0.3761, 0.8761, 0]], "relaxed_in": "r²SCAN", "starting_structure": "a calculated one from the Materials Cloud three-dimensional crystals database, as copied in the data set Massive Atomic Diversity"}, "ground_state": {"method": "r²SCAN", "program": "dft", "energy_above_hull_meV_per_atom": 4, "magnetic_order": "antiferromagnetic", "kind_of_order_is_decided_in_this_method": false}, "notes_on_the_results": {"notes": ["At B, a coarser mesh of k-points changes the gradient by 6%.", "By Löwdin's projections, B's p orbital along the axis of Vzz holds 0.90 electrons, and the two across it 0.87 each on average. These counts move charge from anions to cations, so they compare only between sites with like neighbours, and to about 0.03 electron. In our tests an imbalance of under 0.2 electron followed the gradient poorly.", "At Mg, V, Rh1 and Rh2, a coarser mesh of k-points may change the gradient by up to a quarter, or by 0.04 × 10²¹ V/m² where it is small.", "Where the asymmetry is near 1, Vzz's sign and axis say little.", "The remaining notes are on the crystal's structure and ground state.", "The magnetic order is undecided, since the lowest states are too close to rank with confidence."]}, "run_times": {"this_property": ["r²SCAN single point with electric field gradients, 2 runs (40 atoms, spin-polarised): 70 s (112 k-points) and 92 s (198 k-points) on 16 vCPUs (AMD EPYC).", "r²SCAN single point (40 atoms, 176 k-points, spin-polarised): 87 s on 16 vCPUs (AMD EPYC).", "Together these used 66 vCPU-minutes."]}}